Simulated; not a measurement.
{"formula": "Mg5ZnO6", "space_group": "C2/m", "property": "surface energy and band edges", "of": {"face": "(1 0 -1)", "termination": "Mg5ZnO6, with Mg5ZnO6 at 2.11 Å beneath it as cut"}, "method": {"name": "r²SCAN on a slab, with HSE06 for the band edges that are marked so", "program": "dft", "known_error": "In our tests on ten faces, ionisation energies were on average 0.4 eV off in HSE06 and 0.8 in r²SCAN, and up to 1.1 and 1.7 too low (MgO), and seven faces' affinities 0.3 and 0.4 eV off on average, and up to 0.9 and 1.2; the surface energy is untested."}, "notes": ["The band edges are the crystal's own, and leave out the face's states in the gap.", "The cut breaks 18.8 Mg–O (2.08 to 2.11 Å) and 3.8 Zn–O (2.14 Å) bonds per nm², for the two new faces together.", "The slab is bare and stoichiometric. A learned potential (PET-OMat) chose its cut and starting positions, from which r²SCAN relaxed it, with its middle held. A reconstruction may have been missed.", "The remaining notes are on the crystal's structure and ground state.", "The gap in r²SCAN is typically 20 to 30% too narrow, by our tests."], "caution": "Some of these results are doubtful; see the notes after them.", "structure": {"cell": {"a": 5.164, "b": 8.94, "c": 5.163, "beta": 109.51}, "sites": [["Mg", "2a", 0, 0, 0], ["Mg", "4g", 0, 0.3346, 0], ["Mg", "4h", 0, 0.1669, 0.5], ["Zn", "2d", 0, 0.5, 0.5], ["O", "4i", 0.2467, 0, 0.7535], ["O", "8j", 0.2472, 0.1687, 0.2479]], "relaxed_in": "r²SCAN", "starting_structure": "a calculated one from the Alexandria database", "slab": {"atoms": 96, "thickness_A": 16.9, "surface_cell": {"a": 5.96, "b": 8.94, "gamma": 90.0}}}, "values": {"surface_energy_J_per_m2": 1.04, "ionisation_energy_eV": 5.16, "electron_affinity_eV": 0.7, "ionisation_energy_hse06_eV": 5.91, "electron_affinity_hse06_eV": 0.41, "gap_at_face_eV": 3.57, "filled_surface_states_above_valence_top_eV": 0.12, "empty_surface_states_below_conduction_bottom_eV": 0.76, "tensile_surface_stress_averaged_over_directions_N_per_m": 3.6, "outer_atoms_move_out_from_slab_middle_A": {"O": 0.02, "Mg": -0.03, "Zn": -0.02}}, "ground_state": {"method": "r²SCAN", "program": "dft", "energy_above_hull_meV_per_atom": 15, "magnetic_order": "none"}, "notes_on_the_results": {"notes": ["The lowest of the face's empty states lies only 1.47 eV under the vacuum level, and so may reach well outside the face."]}, "run_times": {"this_property": ["The learned potential PET-OMat, first guess at the structure, which DFT may not use (12 atoms): 11 s on 4 vCPUs (AMD EPYC).", "The learned potential PET-OMat, screening and relaxations of candidate slabs, 3 runs (at most 128 atoms): from 34 s (1 face) to 5.7 min (17 faces) on 16 vCPUs, summing to 6.9 min.", "r²SCAN relaxation in a fixed cell, 2 runs (60 atoms, 6 k-points, cell with vacuum, 4 steps): 3 s each on one H100 GPU.", "r²SCAN relaxation in a fixed cell, 4 runs (cell with vacuum): from 16 s (48 atoms, 12 k-points, 5 steps) to 34 s (72 atoms, 12 k-points, 4 steps) on 16 vCPUs (AMD EPYC), summing to 1.9 min.", "r²SCAN single point, 5 runs: from 4 s (12 atoms, 144 k-points) to 47 s (60 atoms, 12 k-points, cell with vacuum) on 4 vCPUs, summing to 2.0 min.", "r²SCAN single point, 7 runs (cell with vacuum): from 9 s (60 atoms, 6 k-points) to 38 s (96 atoms, 12 k-points) on 16 vCPUs (AMD EPYC), summing to 2.3 min.", "r²SCAN single point with band energies, 3 runs (12 k-points, cell with vacuum): from 57 s (96 atoms, bands at 20 k-points) to 68 s (96 atoms, bands at 22 k-points) on 16 vCPUs (AMD EPYC), summing to 3.0 min.", "r²SCAN single point with band energies, 2 runs (12 atoms, bands at 1 k-point): 7 s (60 k-points) and 7 s (4×4×4 k-mesh) on 4 vCPUs (AMD EPYC).", "HSE06 single point with band energies (12 atoms, 60 k-points, bands at 2 k-points): 8 s on 16 vCPUs (AMD EPYC).", "HSE06 single point, 3 runs (cell with vacuum): from 5.6 min (48 atoms, 6 k-points) to 10 min (60 atoms, 4 k-points) on 16 vCPUs (AMD EPYC), summing to 26 min.", "Together these used 11 vCPU-hours and 7 s of an H100.", "These runs were for 3 cuts of its faces together."]}}